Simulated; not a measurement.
{"formula": "Mg2Pd5Pt4", "space_group": "P-1", "property": "plasma frequency and Fermi velocity", "method": {"name": "r²SCAN", "program": "The DFT code and BoltzTraP2 26.3.1", "known_error": "In our tests on 28 metals, its plasma frequencies missed the measured ones by 13% in the median and were mostly too high, most of all in the magnets Fe and FeSn, at 1.7 and 2.6 times the measured."}, "notes": ["BoltzTraP2 interpolated the bands from 4915 irreducible k-points. The sums over the Fermi surface are at 300 K, without spin–orbit coupling. The plasma frequency is Drude's, unscreened. All electrons are taken to have one mean free path λ, which isn't calculated. Correlations that make electrons heavier are left out."], "values": {"plasma_frequency_eV": 2.89, "rms_fermi_velocity_1e5_m_per_s": 2.2, "resistivity_times_mean_free_path_1e-16_ohm_m2": 15.0, "lowest_plasma_frequency_eV": 2.59, "highest_plasma_frequency_eV": 3.16, "resistivity_times_mean_free_path_along_best_axis_1e-16_ohm_m2": 12.4, "resistivity_times_mean_free_path_along_worst_axis_1e-16_ohm_m2": 18.5}, "structure": {"cell": {"a": 4.775, "b": 4.85, "c": 7.376, "alpha": 89.53, "beta": 83.91, "gamma": 80.12}, "sites": [["Mg", "2i", 0.4517, 0.0973, 0.1961], ["Pd", "1a", 0, 0, 0], ["Pd", "2i", 0.0942, 0.8157, 0.6298], ["Pd", "2i", 0.3611, 0.2784, 0.5529], ["Pt", "2i", 0.1805, 0.6396, 0.2665], ["Pt", "2i", 0.274, 0.4486, 0.9151]], "relaxed_in": "r²SCAN", "starting_structure": "a calculated one from the Alexandria database"}, "ground_state": {"method": "r²SCAN", "program": "dft", "energy_above_hull_meV_per_atom": 33, "magnetic_order": "none"}, "notes_on_the_results": {"notes": ["The plasma frequency is 3.16 eV at 3° from c, 2.89 at 15° from a and 2.59 at 15° from the normal to the ac plane, with a root mean square of 2.89. On their own k-mesh, these sums have 1.00 states per eV and atom at the Fermi level.", "The resistivity times λ is 12.4 × 10⁻¹⁶ Ω m² at 4° from the normal to the ab plane, 15.2 at 12° from a and 18.5 at 12° from the normal to the ac plane, with a harmonic mean of 15.0."]}, "run_times": {"this_property": ["r²SCAN single point with band energies, 13 runs (11 atoms, 280 k-points): from 20 s to 43 s (both of those: bands at 819 k-points) on 16 vCPUs, summing to 6.4 min.", "BoltzTraP2, band interpolation and Boltzmann transport, 3 runs (11 atoms): from 6 s (9 bands, 242 irreducible k-points) to 18 s (9 bands, 1,756 irreducible k-points) on 4 vCPUs (AMD EPYC), summing to 31 s.", "BoltzTraP2, band interpolation and Boltzmann transport (11 atoms, 9 bands, 4,915 irreducible k-points): 53 s on 32 vCPUs (AMD EPYC).", "Together these used 2.2 vCPU-hours."]}}